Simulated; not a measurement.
{"material": "amorphous AlTaO₄ on InP", "family": "amorphous insulators on silicon, germanium and other cubic channels", "design": {"channel": "InP", "host": "Ta", "guest": "Al", "share": 0.5, "nitrogen": 0}, "what": "one cell of amorphous AlTaO₄", "formula": "Al18Ta18O72", "method": "Quenched from the melt with the learned potential PET-MAD, which also gave the vibrations, and relaxed with its cell in r²SCAN (our DFT code). The gap with vibrations is from one snapshot, so its difference from the gap at rest is noisy. A gap is at Γ. It passes over one filled level for every 20 anions, and up to as many empty ones that are spread over fewer than ten atoms. The optical permittivity is from r²SCAN in VASP.", "check_against_measurements": {"summary": "This method failed its check, against internal photoemission from one group on 12 channels and photoemission from seven groups on silicon. Between channels, a change in the insulator's conduction edge over the channel's valence edge was 0.68 eV off (root mean square), where 0.5 was allowed and predicting no change gives 0.70. A change of insulator was 0.69 eV off for electrons, against 0.64, and 0.87 for holes, against 0.92. Without silica, both were about twice as far off as predicting no change. Against internal photoemission, the conduction edges of insulators other than silica lay 0.5 eV too low on silicon, on average, and 0.5 eV too high on germanium. Barriers for holes were 0.7 eV too high on average, and Al₂O₃'s and HfO₂'s on silicon 0.9 to 2.3 eV too high. Nine of the alloy channels weren't compared, SiGe among them. The channel's gap, which the barrier for electrons subtracts, is unchecked, as are the density, the permittivity and the bonds.", "properties": {}}, "caveats": ["By our own rule, a cell is partly crystallised if its cations' strongest Bragg peak is over half a perfect crystal's. Glassy ones have 0.15 to 0.4 of it, and some lie between.", "The hybrid's gaps of these glasses can miss those of real films by about 2 eV either way. Silica's is 9.9 eV against a measured 8.9 (Afanas'ev and Stesmans, 2000)."], "quench_ps": 14.4, "partly_crystallised": false, "density_g_cm3": 5.226, "optical_permittivity_zz": 3.101, "gap_ev": {"r2scan": 4.295, "hse06": 5.447, "dielectric_dependent_pbe0": 6.933, "dielectric_dependent_pbe0_with_vibrations": 6.349}, "cations": {"Al": {"anions_around": 4.444, "median_bond_angstrom": 1.798}, "Ta": {"anions_around": 5.167, "median_bond_angstrom": 1.933}}, "largest_force_left_ev_angstrom": 0.044, "structure_from_learned_potential": {"lattice_angstrom": [[11.586, 0.0, 0.0], [0.0, 11.586, 0.0], [0.0, 0.0, 11.586]], "sites_fractional": [["O", 0.9453, 0.9155, 0.2274], ["O", 0.6044, 0.3097, 0.3195], ["O", 0.2028, 0.8766, 0.2662], ["O", 0.1203, 0.319, 0.0018], ["O", 0.0756, 0.1131, 0.3006], ["O", 0.4353, 0.4558, 0.814], ["Ta", 0.2862, 0.3341, 0.3846], ["Ta", 0.1477, 0.2269, 0.1252], ["Ta", 0.2748, 0.617, 0.5311], ["O", 0.1117, 0.0654, 0.0826], ["Ta", 0.1007, 0.6347, 0.7733], ["O", 0.5982, 0.8389, 0.9622], ["O", 0.3066, 0.1981, 0.1076], ["Ta", 0.8109, 0.5421, 0.5122], ["Ta", 0.9403, 0.3182, 0.6472], ["O", 0.6265, 0.1638, 0.5037], ["Al", 0.6971, 0.6315, 0.2526], ["O", 0.2944, 0.2745, 0.7121], ["O", 0.9944, 0.7364, 0.7008], ["O", 0.0456, 0.1758, 0.6398], ["Al", 0.6531, 0.2878, 0.5932], ["Al", 0.051, 0.4886, 0.4249], ["Al", 0.6, 0.8757, 0.2815], ["O", 0.0508, 0.5429, 0.8922], ["O", 0.7965, 0.2497, 0.6455], ["O", 0.1956, 0.3214, 0.2574], ["Al", 0.4319, 0.5811, 0.2974], ["O", 0.3495, 0.8459, 0.0502], ["O", 0.9059, 0.1224, 0.4667], ["O", 0.3921, 0.8734, 0.7882], ["Al", 0.5657, 0.427, 0.4122], ["O", 0.7256, 0.8139, 0.7515], ["O", 0.3951, 0.1995, 0.3578], ["O", 0.2035, 0.4854, 0.4318], ["Ta", 0.7803, 0.9599, 0.7902], ["O", 0.797, 0.6616, 0.9608], ["Al", 0.843, 0.817, 0.2915], ["O", 0.9869, 0.3387, 0.7995], ["O", 0.4562, 0.0522, 0.9714], ["Al", 0.3809, 0.7185, 0.7775], ["O", 0.8158, 0.9099, 0.9499], ["O", 0.154, 0.7307, 0.4826], ["O", 0.9965, 0.3638, 0.4931], ["Ta", 0.8864, 0.4348, 0.2125], ["Ta", 0.6464, 0.2258, 0.8895], ["Al", 0.9369, 0.0488, 0.6031], ["Al", 0.332, 0.8268, 0.334], ["O", 0.3916, 0.5912, 0.1589], ["O", 0.7217, 0.15, 0.0125], ["O", 0.9242, 0.0158, 0.7565], ["Ta", 0.0131, 0.7811, 0.5381], ["O", 0.6923, 0.419, 0.5095], ["Al", 0.669, 0.6822, 0.7127], ["Ta", 0.3704, 0.9233, 0.6139], ["O", 0.6139, 0.7, 0.1313], ["O", 0.9058, 0.8033, 0.4244], ["O", 0.5175, 0.6648, 0.7232], ["O", 0.6116, 0.9988, 0.3773], ["O", 0.7398, 0.3578, 0.8955], ["O", 0.1557, 0.5573, 0.6463], ["O", 0.8714, 0.4716, 0.6477], ["O", 0.9017, 0.4363, 0.0345], ["Ta", 0.5493, 0.1661, 0.3473], ["Al", 0.1999, 0.1782, 0.6334], ["O", 0.796, 0.1155, 0.2464], ["O", 0.0166, 0.4991, 0.2746], ["O", 0.4125, 0.44, 0.3592], ["O", 0.9838, 0.2804, 0.1869], ["O", 0.5526, 0.1243, 0.1809], ["O", 0.2773, 0.048, 0.6478], ["O", 0.8067, 0.5511, 0.3407], ["Al", 0.4889, 0.6395, 0.0622], ["Ta", 0.743, 0.5071, 0.9723], ["O", 0.4599, 0.8413, 0.2655], ["O", 0.829, 0.7296, 0.1693], ["O", 0.2249, 0.2493, 0.5013], ["O", 0.3328, 0.9082, 0.4618], ["O", 0.2333, 0.7013, 0.8226], ["O", 0.5717, 0.283, 0.7297], ["O", 0.4418, 0.6747, 0.9194], ["Ta", 0.913, 0.1887, 0.3236], ["O", 0.6903, 0.9253, 0.1599], ["O", 0.5795, 0.5646, 0.3362], ["Al", 0.6986, 0.0752, 0.1374], ["O", 0.7793, 0.99, 0.604], ["Ta", 0.74, 0.7954, 0.0408], ["O", 0.6707, 0.0801, 0.8053], ["O", 0.6831, 0.5606, 0.8091], ["O", 0.3702, 0.5054, 0.5983], ["O", 0.9712, 0.5995, 0.4931], ["O", 0.5245, 0.9619, 0.5996], ["Ta", 0.4216, 0.3655, 0.6851], ["Al", 0.4471, 0.1675, 0.0658], ["Ta", 0.0895, 0.9762, 0.2171], ["Al", 0.0138, 0.402, 0.9323], ["O", 0.7275, 0.6584, 0.5748], ["Al", 0.532, 0.5653, 0.8479], ["O", 0.3331, 0.7457, 0.625], ["O", 0.0345, 0.9365, 0.5629], ["O", 0.3491, 0.6747, 0.3887], ["O", 0.5021, 0.3434, 0.5364], ["O", 0.6995, 0.775, 0.3338], ["O", 0.7421, 0.5073, 0.1462], ["Al", 0.6506, 0.0133, 0.5299], ["O", 0.5193, 0.2659, 0.9757], ["Ta", 0.4461, 0.8959, 0.9462], ["O", 0.8331, 0.3314, 0.3282], ["O", 0.5789, 0.5232, 0.9945]]}, "structure_after_r2scan": {"lattice_angstrom": [[11.412, 0.296, -0.061], [0.296, 11.689, 0.391], [-0.061, 0.391, 11.68]], "sites_fractional": [["O", 0.9467, 0.9104, 0.1834], ["O", 0.6063, 0.3103, 0.3172], ["O", 0.2068, 0.8689, 0.2543], ["O", 0.1319, 0.3385, 0.0032], ["O", 0.059, 0.0755, 0.3158], ["O", 0.4366, 0.4463, 0.8145], ["Ta", 0.2877, 0.3431, 0.3905], ["Ta", 0.1612, 0.2431, 0.1286], ["Ta", 0.2725, 0.6234, 0.5356], ["O", 0.1264, 0.0887, 0.0932], ["Ta", 0.0903, 0.6467, 0.7705], ["O", 0.5992, 0.8715, 0.957], ["O", 0.3236, 0.2179, 0.1174], ["Ta", 0.8018, 0.5416, 0.5144], ["Ta", 0.9405, 0.3183, 0.6563], ["O", 0.6315, 0.1581, 0.5023], ["Al", 0.6969, 0.6274, 0.2485], ["O", 0.3, 0.2705, 0.7109], ["O", 0.978, 0.7427, 0.6856], ["O", 0.0495, 0.1748, 0.6488], ["Al", 0.6556, 0.2788, 0.5911], ["Al", 0.0455, 0.5028, 0.4296], ["Al", 0.6032, 0.8744, 0.2912], ["O", 0.0316, 0.5488, 0.8817], ["O", 0.7998, 0.2441, 0.6585], ["O", 0.2017, 0.3291, 0.2624], ["Al", 0.4278, 0.5874, 0.3003], ["O", 0.3753, 0.8336, 0.0442], ["O", 0.9048, 0.1364, 0.4799], ["O", 0.39, 0.8744, 0.7859], ["Al", 0.5676, 0.4234, 0.4088], ["O", 0.7142, 0.8054, 0.7499], ["O", 0.403, 0.2064, 0.3642], ["O", 0.2015, 0.4948, 0.44], ["Ta", 0.7825, 0.9441, 0.7844], ["O", 0.7856, 0.653, 0.9575], ["Al", 0.8345, 0.8288, 0.263], ["O", 0.9936, 0.3374, 0.8044], ["O", 0.4206, 0.0644, 0.9727], ["Al", 0.3723, 0.7211, 0.7864], ["O", 0.8246, 0.8863, 0.9414], ["O", 0.1439, 0.7351, 0.4742], ["O", 0.9918, 0.3826, 0.5082], ["Ta", 0.8916, 0.4357, 0.2181], ["Ta", 0.6688, 0.2157, 0.8844], ["Al", 0.9434, 0.0502, 0.6108], ["Al", 0.3352, 0.8297, 0.3343], ["O", 0.3756, 0.6155, 0.1674], ["O", 0.7414, 0.129, 0.0106], ["O", 0.9273, 0.005, 0.7589], ["Ta", 0.9994, 0.7923, 0.5212], ["O", 0.695, 0.4114, 0.5071], ["Al", 0.6582, 0.677, 0.7141], ["Ta", 0.3687, 0.9205, 0.6057], ["O", 0.6048, 0.7029, 0.1181], ["O", 0.9052, 0.8379, 0.3954], ["O", 0.5066, 0.6611, 0.7314], ["O", 0.6149, 0.9923, 0.3819], ["O", 0.7555, 0.3458, 0.8976], ["O", 0.1567, 0.5683, 0.6541], ["O", 0.8582, 0.4708, 0.6547], ["O", 0.905, 0.4278, 0.0399], ["Ta", 0.5574, 0.1667, 0.3428], ["Al", 0.2046, 0.1814, 0.636], ["O", 0.7903, 0.1122, 0.2584], ["O", 0.0193, 0.5003, 0.2795], ["O", 0.4123, 0.4453, 0.3586], ["O", 0.9978, 0.2743, 0.2008], ["O", 0.5605, 0.1229, 0.1775], ["O", 0.2779, 0.0465, 0.6419], ["O", 0.8072, 0.5409, 0.3426], ["Al", 0.4516, 0.6942, 0.0711], ["Ta", 0.7404, 0.4933, 0.9719], ["O", 0.4629, 0.8473, 0.2638], ["O", 0.8309, 0.7205, 0.1637], ["O", 0.2206, 0.253, 0.5016], ["O", 0.3323, 0.9127, 0.4538], ["O", 0.2203, 0.7111, 0.8255], ["O", 0.5803, 0.2769, 0.7293], ["O", 0.4377, 0.6634, 0.925], ["Ta", 0.9134, 0.1784, 0.328], ["O", 0.7072, 0.9188, 0.1745], ["O", 0.579, 0.5631, 0.3319], ["Al", 0.7095, 0.0683, 0.1424], ["O", 0.7851, 0.9793, 0.6042], ["Ta", 0.7396, 0.7801, 0.0334], ["O", 0.6755, 0.0689, 0.806], ["O", 0.6796, 0.5534, 0.8144], ["O", 0.3742, 0.5067, 0.5988], ["O", 0.9562, 0.6133, 0.4912], ["O", 0.5252, 0.9538, 0.5981], ["Ta", 0.4263, 0.3622, 0.6886], ["Al", 0.4549, 0.1713, 0.0623], ["Ta", 0.0874, 0.9723, 0.2059], ["Al", 0.0112, 0.4072, 0.9299], ["O", 0.7065, 0.6525, 0.5735], ["Al", 0.5252, 0.5529, 0.8614], ["O", 0.3229, 0.7501, 0.6272], ["O", 0.0343, 0.9367, 0.5592], ["O", 0.354, 0.6804, 0.3964], ["O", 0.5023, 0.3414, 0.5376], ["O", 0.703, 0.7604, 0.3283], ["O", 0.7473, 0.5107, 0.148], ["Al", 0.6524, 0.0057, 0.5309], ["O", 0.5365, 0.2513, 0.9636], ["Ta", 0.4454, 0.9174, 0.933], ["O", 0.8366, 0.3258, 0.3269], ["O", 0.5839, 0.4886, 0.9991]]}, "run_times": ["r²SCAN and HSE06 on the channel's crystal in our DFT code (8 atoms): 28 s on 16 vCPUs (AMD EPYC).", "melt, quench and vibrations of the glass with PET-MAD, 6 runs (108 atoms): 1,697 to 1,790 s each on 4 vCPUs (AMD EPYC).", "r²SCAN relaxation of the glass in our DFT code, 6 runs (108 atoms): 125 to 575 s each on 16 vCPUs (AMD EPYC).", "levels of the glass in our DFT code, once with HSE06 and twice with dielectric-dependent PBE0, 6 runs (108 atoms): 189 to 618 s each on 16 vCPUs (AMD EPYC, Intel Xeon).", "melt and quench of the insulator on the channel with PET-MAD, 10 runs (250 atoms): 1,145 to 1,664 s each on 16 vCPUs (AMD EPYC).", "r²SCAN relaxation of the stack in our DFT code, 10 runs (250 atoms): 210 to 561 s each on 16 vCPUs (AMD EPYC, Intel Xeon)."]}